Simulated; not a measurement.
{"formula": "NaLiCdBr4", "space_group": "Imma", "property": "orbital make-up of the electronic states", "method": {"name": "r²SCAN+rVV10, with Löwdin's projections of the states", "program": "our DFT code", "known_error": "In our tests on 61 crystals, our DFT code and VASP agreed within 0.05 eV on a centre and 1 point on a share nine times in ten, but another choice of orbitals often changes a share by 10 to 60% of itself, and typically moves a centre by 0.1 eV, or by 0.3 for an early metal's d and 0.7 for a metal's p."}, "notes": ["Our DFT code projects the states on free atoms' orbitals, made orthogonal by Löwdin's method, and our own script averages over energy, so counts and shares are approximate.", "A shell's centre is the mean energy of the middle 80% of its filled states, over all its element's atoms, and its marks are the means around their 10% and 90% points. Its count includes its share of the bonds, so a formally empty shell has one too.", "In our tests against measurement (in arXiv:1505.05245 and arXiv:2007.11150), r²SCAN put the d states of Zn and Cd 1.6 to 3.2 eV too high.", "Energies are from the valence-band top, and states are counted down to −17 eV. A shell may have gaps between its marks, so its centre is a mean and needn't be a level. Weight in a distant band can pull a mark far out, and the centre too.", "The shares of the highest filled and the lowest empty state are means over any states that are degenerate with them. Those within 0.3 eV can differ, since a flatter band nearby can outweigh that state.", "These states are calculated without spin–orbit coupling, which would split Br 4p.", "The remaining notes are on the crystal's structure and ground state.", "The gap of a halide in r²SCAN+rVV10 is typically 25 to 35% too narrow, by our tests."], "caution": "Some of these results are doubtful; see the notes after them.", "structure": {"cell": {"a": 8.073, "b": 8.211, "c": 11.433}, "sites": [["Na", "4c", 0.25, 0.25, 0.25], ["Li", "4e", 0, 0.25, 0.6402], ["Cd", "4a", 0, 0, 0], ["Br", "8h", 0, 0.0029, 0.2382], ["Br", "8i", 0.2413, 0.25, 0.9965]], "relaxed_in": "r²SCAN+rVV10", "starting_structure": "a calculated one from the Alexandria database"}, "values": {"filled_shells": {"Cd 4d": {"electrons_per_atom": 10.0, "centre_eV": -6.91, "lower_mark_eV": -7.0, "upper_mark_eV": -6.8}, "Br 4p": {"electrons_per_atom": 5.7, "centre_eV": -1.16, "lower_mark_eV": -2.6, "upper_mark_eV": -0.2}}, "shares_within_0.3_eV_of_the_valence_band_top_percent": {"Br 4p": 97, "Cd 4d": 2, "the rest": 1}, "shares_within_0.3_eV_of_the_conduction_band_bottom_percent": {"Br 4p": 18, "the rest": 82}, "shares_of_the_highest_filled_state_percent": {"Br 4p": 96, "Cd 4d": 4}, "shares_of_the_lowest_empty_state_percent": {"Br 4p": 15, "the rest": 85}}, "ground_state": {"method": "r²SCAN+rVV10", "program": "our DFT code", "energy_above_hull_meV_per_atom": 22, "magnetic_order": "none"}, "notes_on_the_results": {"notes": ["The rest of the states lies in shells that aren't named, such as most elements' outer s, or in no orbital, as between the atoms. At the conduction-band bottom it is so large that the named shells are a poor description. Most metals' empty p shells aren't projected on, so their neighbours' counts and shares take in part of that weight."]}, "run_times": {"this_property": ["Our DFT code, r²SCAN+rVV10 single point with density of states (14 atoms, 4×4×4 k-mesh, 9×9×9 k-mesh for the density of states): 31 s on 16 vCPUs (Intel Xeon)."]}}